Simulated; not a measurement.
{"formula": "C8H14O12Zn", "space_group": "P-1", "property": "band gap under pressure", "method": {"name": "r²SCAN+rVV10, from cells of slightly less and more volume with the shape and atoms relaxed, at 0 K", "program": "dft", "known_error": "In our tests of r²SCAN on nine mostly stiff crystals without moments, the gap's dE/d ln V was on average 1.0 eV from the measured one and its dE/dP 7 meV per GPa, though a soft crystal's error per GPa can be many times that."}, "notes": ["Its molecules, chains or layers are only weakly bound to one another, so the modulus, and any slope per GPa, is rough.", "The remaining notes are on the crystal's structure and ground state.", "In a crystal of molecules, the gap in r²SCAN+rVV10 was typically 35 to 45% narrower than by G₀W₀ in our tests."], "values": {"gap_slope_with_pressure_meV_per_GPa": -87.1, "gap_slope_with_log_volume_eV": 2.08, "least_direct_gap_slope_with_log_volume_eV": 1.98, "hydrostatic_bulk_modulus_GPa": 23.8}, "structure": {"cell": {"a": 5.057, "b": 7.168, "c": 8.992, "alpha": 106.27, "beta": 106.88, "gamma": 90.07}, "sites": [["Zn", "1a", 0, 0, 0], ["H", "2i", 0.2108, 0.7489, 0.2972], ["H", "2i", 0.2068, 0.3474, 0.0177], ["H", "2i", 0.2868, 0.3863, 0.5409], ["H", "2i", 0.3387, 0.7346, 0.0262], ["H", "2i", 0.294, 0.3143, 0.1912], ["H", "2i", 0.3565, 0.9151, 0.5756], ["H", "2i", 0.5168, 0.9295, 0.1358], ["C", "2i", 0.0267, 0.8261, 0.6551], ["C", "2i", 0.0811, 0.7261, 0.369], ["C", "2i", 0.1646, 0.4134, 0.7317], ["C", "2i", 0.1627, 0.8226, 0.5282], ["O", "2i", 0.146, 0.9401, 0.7947], ["O", "2i", 0.1933, 0.4856, 0.878], ["O", "2i", 0.1966, 0.2787, 0.3782], ["O", "2i", 0.2569, 0.2496, 0.0757], ["O", "2i", 0.3364, 0.8565, 0.1088], ["O", "2i", 0.3433, 0.4613, 0.6665]], "relaxed_in": "r²SCAN+rVV10", "starting_structure": "a measured one from the Crystallography Open Database"}, "ground_state": {"method": "r²SCAN+rVV10", "program": "dft", "energy_above_hull_meV_per_atom": 120, "band_gap_eV": 3.06, "magnetic_order": "none"}, "notes_on_the_results": {"notes": ["With 2% less and more volume (steps of 0.02 in ln V), and the shape and atoms relaxed, the pressure changes by +0.51 and −0.44 GPa, which is a bulk modulus of 23.8 GPa. Each 1% of volume changes a by 0.41%, b by 0.50% and c by 0.12%, and the angles too.", "The r²SCAN+rVV10 gap changes by −43 meV when squeezed and by +40 meV when stretched, so dE/d ln V is 2.08 eV and dE/dP is −87.1 meV per GPa.", "The least direct gap changes by −41 meV when squeezed and by +38 meV when stretched, so its dE/d ln V is 1.98 eV and its dE/dP is −83.0 meV per GPa.", "The remaining notes are on the crystal's structure and ground state.", "Its volume ends 7% smaller than in the measured structure from which it began. The calculation leaves out thermal and zero-point expansion."]}, "run_times": {"this_property": ["r²SCAN+rVV10 relaxation in a fixed cell, 11 runs (35 atoms, 144 k-points): from 18 s (1 step) to 1.7 min (8 steps) on 16 vCPUs, summing to 9.6 min.", "r²SCAN+rVV10 single point with band energies, 3 runs (35 atoms, 45 k-points, bands at 74 k-points): 11 to 12 s each on 16 vCPUs, summing to 34 s.", "Together these used 2.7 vCPU-hours."]}}